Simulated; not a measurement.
{"material": "amorphous Ge₀.₆Al₀.₄O₁.₁N₀.₄₇ on Si", "family": "amorphous insulators on silicon, germanium and other cubic channels", "design": {"channel": "Si", "host": "Ge", "guest": "Al", "share": 0.4, "nitrogen": 0.3}, "what": "one periodic stack of amorphous Ge₀.₆Al₀.₄O₁.₁N₀.₄₇ and Si(001), with two interfaces", "formula": "Al22Ge33N30O70Si88", "method": "A stack is periodic, with two abrupt interfaces on Si(001), and has no native oxide, interlayer, hydrogen or fixed charge. The insulator has just enough extra anions to take the electrons of the faces' cut bonds. The insulator was melted and quenched between the faces by the learned potential PET-MAD, with every mass set to 25 u, under restraints that keep the channel whole, its back bonds free of anions, the anions apart and the film unpolarised. Then r²SCAN relaxed it for up to about eight steps at one k-point, with the channel's inner planes held, and lined up the two sides by the potentials at their atoms. The insulator's edges are medians over 6 cells of the glass alone, which PET-MAD quenched and r²SCAN relaxed. They are from PBE0 with 1/ε∞ of exact exchange, in one snapshot of PET-MAD's zero-point and 300 K vibrations. The channel's edges are HSE06's at r²SCAN's lattice, with the valence edge raised as spin–orbit coupling raises r²SCAN's. The code is our DFT code, but for the channel's lattice and spin–orbit shift and the glass's ε∞, which are VASP's.", "check_against_measurements": {"summary": "This method failed its check, against internal photoemission from one group on 12 channels and photoemission from seven groups on silicon. Between channels, a change in the insulator's conduction edge over the channel's valence edge was 0.68 eV off (root mean square), where 0.5 was allowed and predicting no change gives 0.70. A change of insulator was 0.69 eV off for electrons, against 0.64, and 0.87 for holes, against 0.92. Without silica, both were about twice as far off as predicting no change. Against internal photoemission, the conduction edges of insulators other than silica lay 0.5 eV too low on silicon, on average, and 0.5 eV too high on germanium. Barriers for holes were 0.7 eV too high on average, and Al₂O₃'s and HfO₂'s on silicon 0.9 to 2.3 eV too high. Nine of the alloy channels weren't compared, SiGe among them. The channel's gap, which the barrier for electrons subtracts, is unchecked, as are the density, the permittivity and the bonds.", "properties": {}}, "caveats": ["The potential feels no long-range field, and it sets where the ions near the interface end up, and so the interface's dipole. Melting eight pairs again in r²SCAN moved their mean barriers by up to 0.7 eV, and the standard errors leave that out.", "A stack has a gap if r²SCAN gives it over 0.3 eV at its one k-point. The others are averaged in, and the mean is unsound if they are the majority.", "By our own rule, a cell is partly crystallised if its cations' strongest Bragg peak is over half a perfect crystal's. Glassy ones have 0.15 to 0.4 of it, and some lie between.", "The hybrid's gaps of these glasses can miss those of real films by about 2 eV either way. Silica's is 9.9 eV against a measured 8.9 (Afanas'ev and Stesmans, 2000)."], "this_stack": {"electron_barrier_ev": 0.526, "hole_barrier_ev": 3.48, "r2scan_gap_at_one_k_point_ev": 0.305}, "mean_of_all_stacks": {"electron_barrier_ev": null, "hole_barrier_ev": null, "percent_with_a_gap": 40.0}, "partly_crystallised": false, "strongest_bragg_peak_of_the_cations": 0.197, "mean_atom_of_the_channel_faces": {"bonds_to_insulator_anions": 2.0, "bonds_to_insulator_cations": 0.0, "bonds_along_the_face": 0.0, "share_with_under_four_bonds": 0.0}, "largest_force_left_ev_angstrom": 0.073, "quench_ps": 13.8, "structure_from_learned_potential": {"lattice_angstrom": [[10.88, 0.0, 0.0], [0.0, 10.88, 0.0], [0.0, 0.0, 32.885]], "sites_fractional": [["Si", 0.0172, 0.0295, 0.4174], ["Si", 0.2341, 0.2308, 0.4082], ["Si", 0.9784, 0.4958, 0.4075], ["Si", 0.2736, 0.7574, 0.4252], ["Si", 0.4661, 0.983, 0.4181], ["Si", 0.7844, 0.2857, 0.4183], ["Si", 0.5267, 0.5368, 0.4126], ["Si", 0.7339, 0.7435, 0.4126], ["Si", 0.1235, 0.3787, 0.3704], ["Si", 0.372, 0.1171, 0.3695], ["Si", 0.1233, 0.8682, 0.3798], ["Si", 0.3727, 0.6315, 0.3735], ["Si", 0.6293, 0.3783, 0.3752], ["Si", 0.8754, 0.1329, 0.3744], ["Si", 0.6181, 0.8844, 0.3743], ["Si", 0.8635, 0.6291, 0.3676], ["Si", 0.9998, 0.25, 0.3304], ["Si", 0.243, 0.9906, 0.3318], ["Si", 0.002, 0.7527, 0.3324], ["Si", 0.2524, 0.5031, 0.3314], ["Si", 0.5025, 0.2504, 0.3328], ["Si", 0.7495, 0.0043, 0.3331], ["Si", 0.499, 0.7547, 0.3316], ["Si", 0.7452, 0.4965, 0.3293], ["Si", 0.125, 0.125, 0.2895], ["Si", 0.375, 0.375, 0.2895], ["Si", 0.125, 0.625, 0.2895], ["Si", 0.375, 0.875, 0.2895], ["Si", 0.625, 0.125, 0.2895], ["Si", 0.875, 0.375, 0.2895], ["Si", 0.625, 0.625, 0.2895], ["Si", 0.875, 0.875, 0.2895], ["Si", 0.0, 0.0, 0.2481], ["Si", 0.25, 0.25, 0.2481], ["Si", 0.0, 0.5, 0.2481], ["Si", 0.25, 0.75, 0.2481], ["Si", 0.5, 0.0, 0.2481], ["Si", 0.75, 0.25, 0.2481], ["Si", 0.5, 0.5, 0.2481], ["Si", 0.75, 0.75, 0.2481], ["Si", 0.125, 0.375, 0.2068], ["Si", 0.375, 0.125, 0.2068], ["Si", 0.125, 0.875, 0.2068], ["Si", 0.375, 0.625, 0.2068], ["Si", 0.625, 0.375, 0.2068], ["Si", 0.875, 0.125, 0.2068], ["Si", 0.625, 0.875, 0.2068], ["Si", 0.875, 0.625, 0.2068], ["Si", 0.0, 0.25, 0.1654], ["Si", 0.25, 0.0, 0.1654], ["Si", 0.0, 0.75, 0.1654], ["Si", 0.25, 0.5, 0.1654], ["Si", 0.5, 0.25, 0.1654], ["Si", 0.75, 0.0, 0.1654], ["Si", 0.5, 0.75, 0.1654], ["Si", 0.75, 0.5, 0.1654], ["Si", 0.125, 0.125, 0.1241], ["Si", 0.375, 0.375, 0.1241], ["Si", 0.125, 0.625, 0.1241], ["Si", 0.375, 0.875, 0.1241], ["Si", 0.625, 0.125, 0.1241], ["Si", 0.875, 0.375, 0.1241], ["Si", 0.625, 0.625, 0.1241], ["Si", 0.875, 0.875, 0.1241], ["Si", 0.9984, 0.0032, 0.0842], ["Si", 0.2568, 0.2405, 0.0832], ["Si", 0.0031, 0.499, 0.0817], ["Si", 0.25, 0.7481, 0.0809], ["Si", 0.5078, 0.9945, 0.0823], ["Si", 0.7447, 0.2506, 0.0811], ["Si", 0.4932, 0.5066, 0.0813], ["Si", 0.7527, 0.7426, 0.0807], ["Si", 0.125, 0.359, 0.0443], ["Si", 0.3897, 0.1231, 0.041], ["Si", 0.1313, 0.8904, 0.0436], ["Si", 0.36, 0.6146, 0.0353], ["Si", 0.6201, 0.3863, 0.0404], ["Si", 0.8667, 0.1126, 0.0417], ["Si", 0.6188, 0.8595, 0.0392], ["Si", 0.8872, 0.6278, 0.0368], ["Si", 0.9775, 0.2565, 0.0035], ["Si", 0.279, 0.9864, 0.9998], ["Si", 0.0022, 0.7842, 1.0], ["Si", 0.2399, 0.459, 0.9944], ["Si", 0.4763, 0.2816, 0.9998], ["Si", 0.7689, 0.9618, 0.0], ["Si", 0.4694, 0.7579, 0.9939], ["Si", 0.7783, 0.4732, 0.9983], ["Ge", 0.5045, 0.463, 0.8553], ["Ge", 0.5052, 0.6268, 0.575], ["Al", 0.392, 0.1806, 0.5932], ["O", 0.7649, 0.4557, 0.7511], ["Ge", 0.6633, 0.8556, 0.5579], ["Ge", 0.096, 0.6501, 0.4826], ["N", 0.8579, 0.2958, 0.6945], ["O", 0.9706, 0.8715, 0.6164], ["O", 0.8449, 0.0958, 0.5921], ["O", 0.1546, 0.3263, 0.6546], ["O", 0.5461, 0.1365, 0.7219], ["Al", 0.1263, 0.2137, 0.8567], ["Al", 0.9947, 0.9353, 0.6626], ["N", 0.6861, 0.9381, 0.7588], ["Al", 0.9846, 0.4948, 0.8481], ["Ge", 0.1939, 0.4247, 0.6997], ["N", 0.0284, 0.2747, 0.5098], ["O", 0.3565, 0.6141, 0.5552], ["O", 0.5733, 0.9148, 0.677], ["N", 0.9508, 0.6046, 0.8901], ["Ge", 0.8467, 0.9327, 0.7451], ["O", 0.8128, 0.4347, 0.846], ["N", 0.7052, 0.6541, 0.8898], ["Al", 0.6547, 0.5543, 0.7254], ["O", 0.9847, 0.1281, 0.845], ["Al", 0.5647, 0.2241, 0.9097], ["N", 0.5392, 0.7622, 0.541], ["O", 0.4968, 0.276, 0.4956], ["N", 0.3465, 0.8509, 0.9788], ["N", 0.2518, 0.7088, 0.4754], ["N", 0.8569, 0.91, 0.8889], ["O", 0.6582, 0.2364, 0.5571], ["O", 0.6727, 0.6653, 0.7705], ["Ge", 0.1781, 0.0359, 0.7187], ["O", 0.6268, 0.4391, 0.6782], ["Al", 0.991, 0.1708, 0.7892], ["Ge", 0.9444, 0.9644, 0.8432], ["Al", 0.1017, 0.3323, 0.9262], ["N", 0.1463, 0.4736, 0.9526], ["Ge", 0.8283, 0.6901, 0.7849], ["N", 0.6022, 0.3831, 0.8901], ["O", 0.192, 0.6902, 0.7529], ["N", 0.6603, 0.7038, 0.697], ["Ge", 0.6837, 0.0934, 0.5862], ["O", 0.281, 0.405, 0.515], ["Al", 0.7104, 0.3955, 0.5683], ["Ge", 0.5581, 0.0767, 0.6719], ["Ge", 0.7234, 0.9803, 0.9113], ["O", 0.0467, 0.3619, 0.8741], ["Al", 0.3515, 0.7518, 0.5266], ["N", 0.6889, 0.0118, 0.9607], ["O", 0.768, 0.4778, 0.949], ["N", 0.0627, 0.018, 0.5497], ["Ge", 0.7341, 0.4883, 0.8971], ["O", 0.5772, 0.8845, 0.8858], ["O", 0.6962, 0.2101, 0.7908], ["N", 0.2991, 0.5078, 0.6641], ["O", 0.6619, 0.1088, 0.8816], ["O", 0.5491, 0.2365, 0.9607], ["Ge", 0.2555, 0.4209, 0.6185], ["O", 0.3453, 0.4209, 0.8608], ["Al", 0.9162, 0.3942, 0.736], ["Al", 0.6561, 0.2723, 0.5027], ["N", 0.8042, 0.8242, 0.4462], ["Al", 0.0964, 0.5784, 0.7728], ["O", 0.4809, 0.0501, 0.4611], ["Ge", 0.237, 0.7974, 0.9397], ["Ge", 0.7407, 0.3651, 0.7995], ["O", 0.024, 0.1027, 0.6515], ["N", 0.2978, 0.3486, 0.7354], ["O", 0.2054, 0.2292, 0.9037], ["O", 0.4631, 0.4979, 0.4544], ["Al", 0.2375, 0.0208, 0.5532], ["N", 0.8647, 0.9945, 0.6953], ["O", 0.5822, 0.4425, 0.8054], ["O", 0.2348, 0.1329, 0.5964], ["Ge", 0.8514, 0.7362, 0.8789], ["O", 0.3599, 0.3683, 0.985], ["Al", 0.5274, 0.0267, 0.8619], ["O", 0.6771, 0.1738, 0.6473], ["O", 0.2259, 0.0673, 0.854], ["N", 0.0876, 0.7498, 0.9572], ["O", 0.2704, 0.904, 0.9004], ["Ge", 0.6118, 0.0886, 0.7697], ["Ge", 0.9258, 0.1483, 0.6927], ["Ge", 0.9301, 0.9641, 0.5747], ["O", 0.9988, 0.7574, 0.5033], ["N", 0.0619, 0.4732, 0.7295], ["N", 0.9767, 0.013, 0.4678], ["O", 0.46, 0.0993, 0.6325], ["O", 0.8992, 0.779, 0.7469], ["N", 0.8887, 0.3963, 0.4359], ["Ge", 0.28, 0.2253, 0.7734], ["N", 0.5026, 0.0412, 0.8079], ["Al", 0.0805, 0.6075, 0.9269], ["Al", 0.2821, 0.0862, 0.9087], ["O", 0.4153, 0.2876, 0.7961], ["Ge", 0.2022, 0.9042, 0.8482], ["Ge", 0.8918, 0.8726, 0.487], ["O", 0.061, 0.5958, 0.4332], ["Al", 0.3949, 0.1379, 0.4955], ["O", 0.2382, 0.0603, 0.9598], ["O", 0.8745, 0.3641, 0.0063], ["O", 0.7276, 0.2219, 0.4588], ["Ge", 0.0622, 0.1103, 0.5047], ["Ge", 0.3316, 0.7176, 0.7753], ["O", 0.8835, 0.8698, 0.9868], ["Al", 0.1693, 0.1669, 0.6426], ["O", 0.2581, 0.1135, 0.6823], ["O", 0.1456, 0.5516, 0.8276], ["N", 0.4565, 0.6266, 0.8653], ["O", 0.4893, 0.5272, 0.7271], ["N", 0.0558, 0.8474, 0.8394], ["O", 0.1418, 0.2454, 0.8028], ["O", 0.136, 0.43, 0.5828], ["O", 0.1098, 0.906, 0.6993], ["O", 0.2236, 0.6615, 0.9007], ["O", 0.5234, 0.7062, 0.9503], ["Ge", 0.735, 0.3297, 0.6586], ["Ge", 0.3883, 0.9505, 0.7833], ["O", 0.8181, 0.7821, 0.8272], ["O", 0.4109, 0.1032, 0.5476], ["Ge", 0.1346, 0.3871, 0.5312], ["O", 0.3778, 0.8649, 0.4279], ["O", 0.7728, 0.3911, 0.5174], ["O", 0.1259, 0.1353, 0.4221], ["O", 0.3663, 0.5651, 0.7942], ["O", 0.7893, 0.3862, 0.6134], ["O", 0.3846, 0.339, 0.6032], ["O", 0.3142, 0.2721, 0.4471], ["O", 0.5937, 0.4977, 0.5644], ["O", 0.0362, 0.5088, 0.5081], ["O", 0.0127, 0.2366, 0.9567], ["O", 0.2308, 0.1009, 0.5024], ["O", 0.9108, 0.018, 0.7875], ["O", 0.7057, 0.8172, 0.6097], ["N", 0.3213, 0.8343, 0.8173], ["O", 0.943, 0.5759, 0.7961], ["Al", 0.3875, 0.3826, 0.478], ["Al", 0.4693, 0.5271, 0.6691], ["Ge", 0.2888, 0.5744, 0.8577], ["N", 0.508, 0.6478, 0.6309], ["Ge", 0.4179, 0.4296, 0.7657], ["Ge", 0.6094, 0.766, 0.6489], ["O", 0.6318, 0.637, 0.4247], ["O", 0.4385, 0.1207, 0.8948], ["O", 0.0446, 0.1474, 0.7343], ["N", 0.8152, 0.8981, 0.5372], ["Al", 0.916, 0.3893, 0.4914], ["N", 0.2721, 0.0574, 0.7635], ["Ge", 0.5548, 0.7211, 0.8973], ["N", 0.4387, 0.8214, 0.7484], ["O", 0.2874, 0.8747, 0.5487], ["O", 0.9069, 0.3106, 0.7835], ["Ge", 0.6021, 0.8091, 0.7357]]}, "structure_after_r2scan": {"lattice_angstrom": [[10.88, 0.0, 0.0], [0.0, 10.88, 0.0], [0.0, 0.0, 32.885]], "sites_fractional": [["Si", 0.0213, 0.0303, 0.418], ["Si", 0.2394, 0.2288, 0.4097], ["Si", 0.9828, 0.4954, 0.4081], ["Si", 0.2791, 0.7579, 0.4255], ["Si", 0.4706, 0.983, 0.4183], ["Si", 0.7883, 0.2852, 0.4186], ["Si", 0.5304, 0.5378, 0.4125], ["Si", 0.7392, 0.7416, 0.4129], ["Si", 0.1293, 0.3783, 0.3712], ["Si", 0.3758, 0.1166, 0.3694], ["Si", 0.1257, 0.8683, 0.3807], ["Si", 0.3754, 0.6321, 0.3734], ["Si", 0.6313, 0.3771, 0.3757], ["Si", 0.878, 0.1322, 0.3748], ["Si", 0.6218, 0.8851, 0.3742], ["Si", 0.8682, 0.6282, 0.3674], ["Si", 0.002, 0.2511, 0.3314], ["Si", 0.2441, 0.9907, 0.3325], ["Si", 0.0042, 0.7539, 0.3326], ["Si", 0.2541, 0.504, 0.3315], ["Si", 0.504, 0.2513, 0.3327], ["Si", 0.7514, 0.005, 0.3331], ["Si", 0.5009, 0.7561, 0.3321], ["Si", 0.7463, 0.4971, 0.3301], ["Si", 0.125, 0.125, 0.2895], ["Si", 0.375, 0.375, 0.2895], ["Si", 0.125, 0.625, 0.2895], ["Si", 0.375, 0.875, 0.2895], ["Si", 0.625, 0.125, 0.2895], ["Si", 0.875, 0.375, 0.2895], ["Si", 0.625, 0.625, 0.2895], ["Si", 0.875, 0.875, 0.2895], ["Si", 0.0, 0.0, 0.2481], ["Si", 0.25, 0.25, 0.2481], ["Si", 0.0, 0.5, 0.2481], ["Si", 0.25, 0.75, 0.2481], ["Si", 0.5, 0.0, 0.2481], ["Si", 0.75, 0.25, 0.2481], ["Si", 0.5, 0.5, 0.2481], ["Si", 0.75, 0.75, 0.2481], ["Si", 0.125, 0.375, 0.2068], ["Si", 0.375, 0.125, 0.2068], ["Si", 0.125, 0.875, 0.2068], ["Si", 0.375, 0.625, 0.2068], ["Si", 0.625, 0.375, 0.2068], ["Si", 0.875, 0.125, 0.2068], ["Si", 0.625, 0.875, 0.2068], ["Si", 0.875, 0.625, 0.2068], ["Si", 0.0, 0.25, 0.1654], ["Si", 0.25, 0.0, 0.1654], ["Si", 0.0, 0.75, 0.1654], ["Si", 0.25, 0.5, 0.1654], ["Si", 0.5, 0.25, 0.1654], ["Si", 0.75, 0.0, 0.1654], ["Si", 0.5, 0.75, 0.1654], ["Si", 0.75, 0.5, 0.1654], ["Si", 0.125, 0.125, 0.1241], ["Si", 0.375, 0.375, 0.1241], ["Si", 0.125, 0.625, 0.1241], ["Si", 0.375, 0.875, 0.1241], ["Si", 0.625, 0.125, 0.1241], ["Si", 0.875, 0.375, 0.1241], ["Si", 0.625, 0.625, 0.1241], ["Si", 0.875, 0.875, 0.1241], ["Si", 0.9985, 0.0033, 0.0848], ["Si", 0.2565, 0.2414, 0.0836], ["Si", 0.0026, 0.4993, 0.0818], ["Si", 0.2501, 0.7489, 0.0811], ["Si", 0.5072, 0.9954, 0.0825], ["Si", 0.7454, 0.2511, 0.0815], ["Si", 0.4932, 0.5068, 0.0816], ["Si", 0.7518, 0.7433, 0.0807], ["Si", 0.126, 0.3605, 0.0445], ["Si", 0.3903, 0.1255, 0.0412], ["Si", 0.131, 0.8914, 0.0439], ["Si", 0.36, 0.616, 0.0354], ["Si", 0.6209, 0.3872, 0.0407], ["Si", 0.8684, 0.1136, 0.0424], ["Si", 0.6189, 0.8615, 0.0391], ["Si", 0.8878, 0.6297, 0.0367], ["Si", 0.9792, 0.257, 0.0044], ["Si", 0.2772, 0.9897, 0.0011], ["Si", 0.0003, 0.7875, 0.0007], ["Si", 0.2421, 0.4608, 0.9956], ["Si", 0.477, 0.2841, 0.0006], ["Si", 0.7698, 0.9656, 0.0019], ["Si", 0.4685, 0.7598, 0.9952], ["Si", 0.781, 0.4736, 0.9991], ["Ge", 0.5091, 0.466, 0.856], ["Ge", 0.5106, 0.6258, 0.5755], ["Al", 0.3992, 0.1797, 0.5929], ["O", 0.7727, 0.4579, 0.7511], ["Ge", 0.6738, 0.8476, 0.5571], ["Ge", 0.1019, 0.6497, 0.4828], ["N", 0.8687, 0.2993, 0.6944], ["O", 0.9783, 0.8706, 0.6177], ["O", 0.8486, 0.0908, 0.5934], ["O", 0.1638, 0.3264, 0.6553], ["O", 0.5462, 0.1341, 0.723], ["Al", 0.132, 0.2178, 0.8577], ["Al", 0.0024, 0.936, 0.6638], ["N", 0.6925, 0.9417, 0.7595], ["Al", 0.9897, 0.4991, 0.8488], ["Ge", 0.2043, 0.4254, 0.7002], ["N", 0.0327, 0.2747, 0.5107], ["O", 0.3608, 0.6145, 0.5565], ["O", 0.5809, 0.9176, 0.6775], ["N", 0.9515, 0.6069, 0.8909], ["Ge", 0.8535, 0.936, 0.7463], ["O", 0.8168, 0.4413, 0.8456], ["N", 0.7081, 0.659, 0.8927], ["Al", 0.6631, 0.5579, 0.7257], ["O", 0.9899, 0.133, 0.8459], ["Al", 0.5685, 0.2275, 0.9105], ["N", 0.5457, 0.7593, 0.5412], ["O", 0.5023, 0.28, 0.4962], ["N", 0.3481, 0.8558, 0.9803], ["N", 0.258, 0.7083, 0.4758], ["N", 0.8572, 0.9139, 0.8884], ["O", 0.6671, 0.235, 0.5563], ["O", 0.682, 0.6673, 0.7702], ["Ge", 0.1856, 0.0382, 0.7199], ["O", 0.6378, 0.4442, 0.6784], ["Al", 0.9983, 0.1745, 0.7901], ["Ge", 0.9494, 0.9702, 0.8445], ["Al", 0.1035, 0.3355, 0.9273], ["N", 0.1491, 0.4771, 0.9533], ["Ge", 0.836, 0.6914, 0.7852], ["N", 0.6085, 0.3866, 0.8903], ["O", 0.2013, 0.6905, 0.7537], ["N", 0.6668, 0.7076, 0.6973], ["Ge", 0.6898, 0.0883, 0.583], ["O", 0.2833, 0.4094, 0.5143], ["Al", 0.717, 0.3948, 0.5683], ["Ge", 0.5644, 0.0806, 0.6723], ["Ge", 0.7312, 0.9893, 0.9134], ["O", 0.0513, 0.3659, 0.8743], ["Al", 0.3553, 0.7501, 0.5265], ["N", 0.6974, 0.0269, 0.9618], ["O", 0.7784, 0.4717, 0.9491], ["N", 0.0693, 0.0183, 0.5508], ["Ge", 0.7395, 0.4931, 0.8982], ["O", 0.5773, 0.8868, 0.8873], ["O", 0.7018, 0.215, 0.7897], ["N", 0.3099, 0.5065, 0.6642], ["O", 0.6657, 0.1124, 0.8822], ["O", 0.5507, 0.2423, 0.9611], ["Ge", 0.2638, 0.4211, 0.6186], ["O", 0.3501, 0.4231, 0.862], ["Al", 0.9252, 0.3962, 0.7366], ["Al", 0.6609, 0.2751, 0.5023], ["N", 0.8085, 0.8224, 0.4469], ["Al", 0.1067, 0.5788, 0.7738], ["O", 0.4864, 0.0521, 0.461], ["Ge", 0.2371, 0.8028, 0.9416], ["Ge", 0.7473, 0.3693, 0.7996], ["O", 0.0328, 0.1029, 0.6523], ["N", 0.3072, 0.3517, 0.7367], ["O", 0.2078, 0.2319, 0.9049], ["O", 0.4638, 0.5003, 0.4539], ["Al", 0.2458, 0.0207, 0.5529], ["N", 0.8733, 0.9974, 0.6966], ["O", 0.5874, 0.4446, 0.8052], ["O", 0.2422, 0.1316, 0.5969], ["Ge", 0.853, 0.7395, 0.8797], ["O", 0.3603, 0.3694, 0.985], ["Al", 0.5316, 0.0281, 0.8636], ["O", 0.6823, 0.1783, 0.65], ["O", 0.2294, 0.0697, 0.8552], ["N", 0.0865, 0.754, 0.9575], ["O", 0.2749, 0.9052, 0.9011], ["Ge", 0.6165, 0.0913, 0.7706], ["Ge", 0.9343, 0.1509, 0.6932], ["Ge", 0.938, 0.9618, 0.5757], ["O", 0.0058, 0.7575, 0.5039], ["N", 0.0728, 0.4726, 0.7307], ["N", 0.9812, 0.0123, 0.4684], ["O", 0.4661, 0.0993, 0.6327], ["O", 0.9068, 0.7829, 0.748], ["N", 0.8932, 0.3954, 0.4358], ["Ge", 0.2884, 0.2284, 0.7744], ["N", 0.5087, 0.0438, 0.8092], ["Al", 0.0819, 0.6106, 0.9281], ["Al", 0.285, 0.0887, 0.91], ["O", 0.4224, 0.2898, 0.7976], ["Ge", 0.2066, 0.9061, 0.8495], ["Ge", 0.8988, 0.8715, 0.487], ["O", 0.0626, 0.5966, 0.4339], ["Al", 0.3967, 0.1427, 0.4939], ["O", 0.2345, 0.0597, 0.9601], ["O", 0.8756, 0.3639, 0.0084], ["O", 0.7337, 0.2207, 0.4594], ["Ge", 0.0665, 0.1096, 0.5053], ["Ge", 0.3403, 0.7192, 0.7765], ["O", 0.8818, 0.8718, 0.9867], ["Al", 0.1778, 0.1672, 0.643], ["O", 0.2657, 0.1148, 0.6831], ["O", 0.1528, 0.5557, 0.829], ["N", 0.4602, 0.6289, 0.8661], ["O", 0.4985, 0.5274, 0.7275], ["N", 0.0589, 0.852, 0.8408], ["O", 0.1492, 0.2475, 0.8037], ["O", 0.1436, 0.4302, 0.5834], ["O", 0.1172, 0.9081, 0.7009], ["O", 0.2247, 0.6653, 0.9015], ["O", 0.5194, 0.7076, 0.9509], ["Ge", 0.7435, 0.3312, 0.6591], ["Ge", 0.3943, 0.9531, 0.7846], ["O", 0.8209, 0.7798, 0.8279], ["O", 0.4147, 0.1064, 0.5465], ["Ge", 0.1387, 0.3878, 0.5316], ["O", 0.3834, 0.865, 0.4284], ["O", 0.7772, 0.394, 0.5172], ["O", 0.1291, 0.1363, 0.4234], ["O", 0.3742, 0.5664, 0.7945], ["O", 0.7963, 0.3842, 0.6132], ["O", 0.392, 0.3379, 0.6034], ["O", 0.3208, 0.2654, 0.4495], ["O", 0.5982, 0.4956, 0.5658], ["O", 0.041, 0.5092, 0.5087], ["O", 0.0107, 0.2409, 0.9569], ["O", 0.234, 0.099, 0.5025], ["O", 0.9173, 0.0222, 0.7885], ["O", 0.7127, 0.819, 0.6096], ["N", 0.3256, 0.8371, 0.818], ["O", 0.952, 0.5787, 0.7961], ["Al", 0.3924, 0.3846, 0.4784], ["Al", 0.4795, 0.5278, 0.6695], ["Ge", 0.2933, 0.5771, 0.8604], ["N", 0.5157, 0.649, 0.6312], ["Ge", 0.4286, 0.432, 0.7669], ["Ge", 0.6168, 0.7678, 0.6487], ["O", 0.6369, 0.6362, 0.4249], ["O", 0.4419, 0.1233, 0.8959], ["O", 0.0523, 0.1514, 0.7352], ["N", 0.8242, 0.8947, 0.5378], ["Al", 0.9207, 0.3894, 0.4914], ["N", 0.2781, 0.0606, 0.7648], ["Ge", 0.5562, 0.7251, 0.8987], ["N", 0.4467, 0.8246, 0.7501], ["O", 0.2969, 0.8743, 0.5496], ["O", 0.9129, 0.313, 0.7841], ["Ge", 0.6081, 0.8159, 0.7348]]}, "definitions": "The barrier for holes is the channel's valence edge less the insulator's, and that for electrons is the insulator's conduction edge less the channel's. By our own rule, the glass's valence edge passes over one filled level for every 20 anions, which in oxides usually puts it 0.2 to 0.7 eV under the highest, and with nitrogen can put it further. Its conduction edge passes over up to as many empty levels that are spread over fewer than ten atoms.", "notes_on_the_results": {"why_null": "Most of this design's stacks have no gap, so charge can cross their interfaces and pin the line-up. The mean barriers are left null, as are those of each stack with no gap."}, "run_times": ["r²SCAN and HSE06 on the channel's crystal in our DFT code (8 atoms): 26 s on 16 vCPUs (Intel Xeon).", "melt, quench and vibrations of the glass with PET-MAD, 6 runs (123 atoms): 1,290 to 2,899 s each on 4 vCPUs (AMD EPYC, Intel Xeon).", "r²SCAN relaxation of the glass in our DFT code, 6 runs (123 atoms): 88 to 394 s each on 16 vCPUs (AMD EPYC, Intel Xeon).", "levels of the glass in our DFT code, once with HSE06 and twice with dielectric-dependent PBE0, 6 runs (123 atoms): 463 to 954 s each on 16 vCPUs (AMD EPYC, Intel Xeon).", "melt and quench of the insulator on the channel with PET-MAD, 10 runs (243 atoms): 631 to 1,514 s each on 16 vCPUs (AMD EPYC, Intel Xeon).", "r²SCAN relaxation of the stack in our DFT code, 10 runs (243 atoms): 106 to 282 s each on 16 vCPUs (AMD EPYC)."]}